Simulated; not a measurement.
{"formula": "Sr3SbN", "space_group": "Pm-3m", "property": "quasiparticle band gap", "method": {"name": "G₀W₀ from r²SCAN, without phonons or spin–orbit coupling, but for the values that name the coupling", "program": "dft", "known_error": "In our tests on 16 semiconductors with heavy atoms, none an oxide, G₀W₀ from r²SCAN missed the measured band gap by 0.2 eV on average without spin–orbit coupling, and by 0.13 with it."}, "notes": ["For the gap with spin–orbit coupling, each band edge is moved as the coupling moves it in r²SCAN.", "The DFT code gives the quasiparticle levels, and our own scripts extrapolate them in plane waves and k-points and interpolate them onto a denser mesh of k-points."], "caution": "The crystal's structure or ground state is in some doubt; see the notes after the results.", "values": {"band_gap_eV": 1.17, "gap_type": "direct", "valence_top_at": "Γ", "conduction_bottom_at": "Γ", "least_direct_gap_eV": 1.17, "numerical_error_eV": 0.08, "quasiparticle_weight_at_valence_top": 0.72, "quasiparticle_weight_at_conduction_bottom": 0.77, "gap_between_the_same_states_in_r²SCAN_eV": 0.55, "gap_between_the_same_states_with_bare_exchange_eV": 6.6, "band_gap_with_spin_orbit_eV": 1.13, "least_direct_gap_with_spin_orbit_eV": 1.13}, "measured": ["Measured: band gap 1.15 eV (powder, diffuse reflectance).", "Measured: optical gap 1.15 eV (at an unstated temperature, by diffuse reflectance, on a powder)."], "structure": {"cell": {"a": 5.162}, "sites": [["Sr", "3c", 0, 0.5, 0.5], ["Sb", "1a", 0, 0, 0], ["N", "1b", 0.5, 0.5, 0.5]], "relaxed_in": "r²SCAN+rVV10", "starting_structure": "a calculated one from the Materials Project"}, "ground_state": {"method": "r²SCAN+rVV10", "program": "dft", "energy_above_hull_meV_per_atom": 0, "band_gap_eV": 0.51, "band_gap_with_spin_orbit_eV": 0.47, "magnetic_order": "none"}, "notes_on_the_results": {"notes": ["G₀W₀ starts from r²SCAN without rVV10, whose gap on this structure is 0.55 eV.", "On 125 k-points, with the screening and the empty bands cut off at 100 eV, G₀W₀'s gap is an unconverged 0.69 eV. Extrapolating the mesh, from 54 and 125 points, changes that by +0.06 eV. Extrapolating the basis, by runs with harder PAW files and cutoffs of up to 400 eV on a coarser mesh, and by a remainder that is fitted to higher cutoffs in small cells, changes it by +0.42 eV. The numerical error is about ±0.08 eV, mostly from the basis.", "The remaining notes are on the crystal's structure and ground state.", "Learned potentials relaxed some other structures of this formula and put them higher, and DFT didn't calculate them, so one may still be lower."]}, "run_times": {"this_property": ["G₀W₀@r²SCAN quasiparticle energies with their ground state, 5 runs (5 atoms): from 8 s (4 k-points, 337 bands, 100 eV screening cutoff) to 28 s (5×5×5 k-mesh, 337 bands, 100 eV screening cutoff) on 4 vCPUs (AMD EPYC), summing to 94 s.", "G₀W₀@r²SCAN quasiparticle energies with their ground state (5 atoms, 4 k-points, 2,527 bands, 400 eV screening cutoff): 35 s on 16 vCPUs (AMD EPYC).", "r²SCAN+rVV10 single point with band energies (5 atoms, 256 k-points, bands at 15 k-points): 7 s on 4 vCPUs (AMD EPYC).", "r²SCAN single point, 2 runs (5 atoms): 4 s (5×5×5 k-mesh) and 8 s (7×7×7 k-mesh) on 4 vCPUs (AMD EPYC).", "r²SCAN single point with band energies, 2 runs (5 atoms, 256 k-points): 6 s (bands at 2 k-points) and 10 s (bands at 44 k-points) on 4 vCPUs (AMD EPYC).", "r²SCAN+SOC single point with band energies (5 atoms, 108 k-points, with a search for the band edges over many further k-points): 9 s on 16 vCPUs (AMD EPYC).", "Together these used 20 vCPU-minutes."]}}